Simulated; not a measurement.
{"formula": "NbVAs2", "space_group": "Pnma", "property": "altermagnetism and spin splitting", "method": {"name": "r²SCAN", "program": "dft", "known_error": "Its classing of a given order agreed with a second analysis for all 137 antiferromagnets in our tests, so it is as sure as the calculated order and structure."}, "notes": ["In the calculated order, spins are opposed in all of the V–V pairs at 2.82 Å and in none at 3.43 Å. The real crystal's pattern can be another."], "caution": "The crystal's structure or ground state is in some doubt; see the notes after the results.", "structure": {"cell": {"a": 5.974, "b": 3.432, "c": 12.975}, "sites": [["Nb", "4c", -0.0034, 0.25, 0.1661], ["V", "4c", 0.0084, 0.25, 0.4136], ["As", "4c", 0.1691, 0.25, 0.6994], ["As", "4c", 0.1919, 0.25, 0.9658]], "relaxed_in": "r²SCAN", "starting_structure": "a calculated one from the Open Quantum Materials Database"}, "values": {"is_altermagnet": false, "largest_spin_moment_within_a_sphere_μB": 1.35, "best_other_order_less_best_altermagnet_meV_per_magnetic_atom": -137}, "ground_state": {"method": "r²SCAN", "program": "dft", "energy_above_hull_meV_per_atom": 83, "magnetic_order": "antiferromagnetic"}, "notes_on_the_results": {"notes": ["It isn't an altermagnet, since an inversion takes one spin's atoms to the other's, which makes the two spins' bands the same at every k-point. Of the orders that were searched, the best altermagnet lies 137 meV per V higher. That compares the best order of each sort on the structure and k-points of the search's rougher runs, and so leaves out what each gains by relaxing.", "The remaining notes are on the crystal's structure and ground state.", "Only some starts reach its moments, and DFT often gives such a metal moments that the real one lacks, so this one's may not be real.", "The ground state's bands, in r²SCAN, touch or overlap only slightly, and that functional can close a real gap."]}}